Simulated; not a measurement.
{"formula": "La3NiSi3", "space_group": "C2/m", "property": "magnetic ground state among collinear orders", "method": {"name": "r²SCAN", "program": "dft", "known_error": "On metals with no moment on V to Ni or in an f shell in our tests, it told rightly whether a magnet has a net moment or is an antiferromagnet in 4 of 7, gave moments to 7 of 18 that have no magnetic order, and made weak magnets' moments several times too large. Its competing phases and elements may have used any of our builds. Put on one zero, their energies agreed within 0.13 meV per atom in nine of ten, but about one magnetic run in fifty ended in another state."}, "notes": ["The moments are spins alone, and a site's is that within a sphere whose radius is about 0.4 of its atom's shortest bond.", "A label such as La2 counts that element's sites, in the structure's order.", "r²SCAN can give a metal moments that are too large, or that the real one lacks, and can choose the wrong order."], "caution": "Some of these results are doubtful; see the notes after them.", "values": {"magnetic_order": "antiferromagnetic", "kind_of_order_is_decided_in_this_method": true, "net_moment_μB_per_formula_unit": 0.0, "site_moments_μB": {"La2": [0.08, -0.08], "Ni": [0.03, -0.03]}, "list_of_orders": [{"order": "the ground state's order (spins opposed in half of the La2–La2 pairs at 3.88 Å, all at 3.92 Å and all at 11.25 Å)", "energy_meV_per_magnetic_atom": -20}, {"order": "spins opposed in half of the La2–La2 pairs at 3.88 Å, all at 3.92 Å and none at 11.25 Å", "energy_meV_per_magnetic_atom": -18.0}, {"order": "spins opposed in half of the La2–La2 pairs at 3.88 Å, none at 3.92 Å and none at 11.25 Å", "energy_meV_per_magnetic_atom": -15.3}, {"order": "spins opposed in half of the La2–La2 pairs at 3.88 Å, none at 3.92 Å and all at 11.25 Å", "energy_meV_per_magnetic_atom": -15.0}, {"order": "parallel spins (0.2 μB on La)", "energy_meV_per_magnetic_atom": 0}]}, "structure": {"cell": {"a": 11.502, "b": 4.258, "c": 14.097, "beta": 110.45}, "sites": [["La", "4i", 0.0261, 0, 0.3905], ["La", "4i", 0.1093, 0, 0.9193], ["La", "4i", 0.2506, 0, 0.232], ["Ni", "4i", 0.2691, 0, 0.6105], ["Si", "4i", 0.3127, 0, 0.4585], ["Si", "4i", 0.4053, 0, 0.924], ["Si", "4i", 0.4461, 0, 0.7624]], "relaxed_in": "r²SCAN", "starting_structure": "a calculated one from the Alexandria database"}, "ground_state": {"method": "r²SCAN", "program": "dft", "energy_above_hull_meV_per_atom": 44}, "notes_on_the_results": {"notes": ["By their coarse meshes of k-points, the list's energies can be several meV off.", "Another structure of this formula, one from the Materials Project in space group Imm2, lies 16 meV per atom below the crystal.", "Spins are opposed in half of the La2–La2 pairs at 3.88 Å and in all at 3.94 Å.", "This is the lowest state found from 13 collinear starts. The list's distances and energies, per magnetic atom, are from rougher runs with fewer k-points, on the structure relaxed from parallel spins. With the two compared states relaxed and with the full k-points, this state lies 19.9 meV per magnetic atom below parallel spins. Most of the moment lies outside the spheres of the atoms that count as magnetic, so these energies aren't couplings between those atoms' spins. The list leaves out further states, from +4.4 up. The atoms that count as magnetic here are 1/3 of the La."]}}